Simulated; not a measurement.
{"formula": "Ba2LaRhO6", "space_group": "Fm-3m", "property": "relaxed structure and formation energy", "method": {"name": "r²SCAN", "program": "dft", "known_error": "On oxides and halides in our tests, it missed measured formation enthalpies by 0.07 eV per atom and volumes by 1% on average. Its competing phases and elements may have used one too. Put on one zero, their energies agreed within 0.13 meV per atom in nine of ten, but about one magnetic run in fifty ended in another state."}, "notes": ["A learned potential took the relaxation's first steps, and DFT finished it. No distortion of lower symmetry was looked for, except any that an order of spins or orbitals brings, so the crystal may be unstable against one.", "The hull is built from a list of measured and predicted phases of these elements, in the same method. Most of those were relaxed by a learned potential and then loosely by DFT, which in a few left the potential's cell as it was.", "In our tests the cohesive energies of 22 transition metals missed by 0.4 eV per atom on average, and a compound carries its elements' errors in proportion.", "The states at the Fermi level are averaged over about 0.1 eV.", "The formation energy is relative to bcc Ba, double hcp La, fcc Rh and O₂ molecules.", "Our list of phases has no other structure of this formula, so none was compared.", "Without a U, r²SCAN can turn an insulating oxide or halide with moments into a metal.", "The calculation leaves out spin–orbit coupling, which is strong on Rh, and can change or remove the moments, and with them the order and any gap.", "r²SCAN can give a metal moments that are too large, or that the real one lacks, and can choose the wrong order."], "caution": "Some of these results are doubtful; see the notes after them.", "structure": {"cell": {"a": 8.556}, "sites": [["Ba", "8c", 0.25, 0.25, 0.25], ["La", "4a", 0, 0, 0], ["Rh", "4b", 0.5, 0.5, 0.5], ["O", "24e", 0.272, 0, 0]], "relaxed_in": "r²SCAN", "before_relaxation": {"source": "a calculated one from the Alexandria database", "space_group": "Fm-3m", "cell": {"a": 8.641}, "sites": [["Ba", "8c", 0.25, 0.25, 0.25], ["La", "4a", 0, 0, 0], ["Rh", "4b", 0.5, 0.5, 0.5], ["O", "24e", 0.2702, 0, 0]]}}, "values": {"formation_energy_eV_per_atom": -2.467, "energy_above_hull_meV_per_atom": 0, "cohesive_energy_eV_per_atom": 5.52, "band_gap_eV": 0.0, "states_at_fermi_level_per_eV_per_atom": 0.38, "unenhanced_sommerfeld_coefficient_mJ_per_K2_per_mol_of_atoms": 0.89, "density_g_per_cm3": 6.5, "volume_Å3_per_atom": 15.66, "magnetic_order": "ferromagnetic", "kind_of_order_is_decided_in_this_method": true, "net_moment_μB_per_formula_unit": 2.0, "dimensions_of_bonding": 3, "is_polar": false, "nearest_neighbours_Å": {"Rh–O": 1.95, "La–O": 2.33, "Ba–O": 3.03}, "neighbours": {"Ba": "12 O at 3.03 Å [BaO₁₂ cuboctahedron]", "La": "6 O at 2.33 Å [LaO₆ octahedron]", "Rh": "6 O at 1.95 Å [RhO₆ octahedron]", "O": "1 Rh at 1.95 Å, 1 La at 2.33 Å and 4 Ba at 3.03 Å"}, "shortest_distances_of_other_pairs_Å": {"Ba–La": 3.7, "Ba–Rh": 3.7}, "lowest_mixture_of_other_formulas": [{"formula": "Ba4Rh3O10", "space_group": "P2_1/c", "share_of_atoms": 0.486, "formation_energy_eV_per_atom": -2.0, "structure_is_by_analogy": true}, {"formula": "La2O3", "space_group": "P-3m1", "share_of_atoms": 0.25, "formation_energy_eV_per_atom": -3.683, "structure_is_from": "the Materials Project"}, {"formula": "BaO2", "space_group": "I4/mmm", "share_of_atoms": 0.15, "formation_energy_eV_per_atom": -2.087, "structure_is_from": "the Materials Project"}, {"formula": "Ba5Rh2O9", "space_group": "P321", "share_of_atoms": 0.114, "formation_energy_eV_per_atom": -2.247, "structure_is_by_analogy": true}], "energy_above_that_mixture_meV_per_atom": -5}, "notes_on_the_results": {"notes": ["Through its 12 O, Ba shares faces with 6 Ba, 4 La and 4 Rh, and corners with 12 Ba. Through its 6 O, La shares faces with 8 Ba, and corners with 6 Rh. Through its 6 O, Rh shares faces with 8 Ba, and corners with 6 La.", "The relaxed crystal is itself among the listed phases, one from Alexandria.", "The Rh ions lie on a symmetry axis and, by a rough count from the net moment, may have their d level partly filled. Uniform strains that split it led to no clearly lower state, but no run started from a Jahn–Teller distortion that alternates from ion to ion. So r²SCAN could have missed a gap that needs such a distortion, or an order of the orbitals or charges."]}, "run_times": {"relaxation_and_ground_state": ["The learned potential PET-MAD, first guess at the structure, which DFT may not use (10 atoms): 11 s on 4 vCPUs (Intel Xeon).", "r²SCAN single point, 11 runs: from 6 s (10 atoms, 6×6×6 k-mesh, light settings) to 21 s (20 atoms, 108 k-points, spin-polarised, light settings) on 4 vCPUs (AMD EPYC), summing to 2.0 min.", "r²SCAN single point, 4 runs (spin-polarised): from 8 s (20 atoms, 108 k-points, light settings) to 30 s (40 atoms, 128 k-points) on 16 vCPUs (AMD EPYC), summing to 70 s.", "r²SCAN relaxation, 3 runs (spin-polarised): from 8 s (10 atoms, 6×6×6 k-mesh, 5 steps) to 41 s (40 atoms, 100 k-points, 6 steps) on 16 vCPUs (AMD EPYC), summing to 75 s.", "r²SCAN single point with band energies (10 atoms, 8×8×8 k-mesh, bands at 68 k-points, spin-polarised): 12 s on 16 vCPUs (AMD EPYC).", "r²SCAN single point with band energies (10 atoms, 8×8×8 k-mesh, bands at 12 k-points, spin-polarised): 13 s on 4 vCPUs (AMD EPYC).", "Together these used 51 vCPU-minutes."]}}